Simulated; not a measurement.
{"fragment": "cyclo[C(CH2CH3)CHCH(O)CHCH]", "formula": "C7H9O", "face": "Ru(10-11)", "about": "Part of a network of reactions for the thermal atomic layer deposition of Ru on itself. The slab was cut from the crystal at rev-vdW-DF2's lattice (a = 2.711, c = 4.276 Å), and is 6.5 Å thick, with its lowest 50% of atoms held. In rev-vdW-DF2 its surface energy is 10% above that of the lowest face that was tried, (0001). In rev-vdW-DF2's tests of this slab with Cl, CO and an adatom, a finer k-mesh than the energies' moved an energy of adsorption by up to 0.02 eV (1.0%), a wider cell (where the site was the same) by 0.008 eV (0.4%), and more held layers by 0.09 eV (4.8%), where the percentages are of those energies' mean size.", "method": "Plane-wave PAW DFT. rev-vdW-DF2 made the structures and vibrations, from starts that learned potentials proposed, and r²SCAN+rVV10, optB88-vdW and RPBE are single points on those structures. optB88-vdW is close kin to rev-vdW-DF2, so their agreement shows little, and RPBE has no dispersion, so it binds large fragments too weakly. A star marks what is adsorbed. Each fragment is alone in its cell on a clean face, where a film that grows is crowded and rough. Energies are electronic, with no zero-point energy unless they say so. The slab is Ru56, with its lowest 28 atoms held, in a cell of 0.93 nm² by 25 Å, with a dipole correction. Its k-mesh is 2×2 shifted for structures and 3×3 for energies, which are extrapolated from a Gaussian smearing of 0.2 eV. Each energy had a search for lower electronic states. rev-vdW-DF2's also tested for a magnet, and the other methods have spin only where it found one. Free molecules and solids were relaxed in rev-vdW-DF2 too, in cells and meshes of their own, and each method has one cutoff for them and the slab. Atoms count as bonded within 1.22 times the sum of their covalent radii plus 0.1 Å, and hollows of different stacking aren't told apart. Wavenumbers are with the slab held still, so by the reduced mass the stretch of a bond to one of its atoms is too low, by up to about half where that atom is much the lighter.", "search": "The learned potential PET-MAD relaxed 112 starts, which were made by docking it at random sites. It then tried 96 changes to the lowest. Another learned potential relaxed 144 more starts. DFT relaxed 5 of the proposed structures.", "known_errors": ["Against 9 binding energies of H, O and small molecules on Ru, Rh and Ir, derived from measurements, the mean absolute error was 0.33 eV (29% of the mean size) in rev-vdW-DF2, 0.49 (43%) in r²SCAN+rVV10, 0.33 (29%) in optB88-vdW and 0.29 (25%) in RPBE. In rev-vdW-DF2, all of them were too strong. RPBE's error is mostly that of NH₃ and two alkanes, which it binds too weakly or not at all. In rev-vdW-DF2, 7 differences between them of over 0.2 eV (0.61 on average) were 25% off, and 100% had the right sign. So rev-vdW-DF2 missed our pass mark (0.2 eV and 25%, with differences under 50% off and 85% right in sign). Trends between faces are barely tested. No measured case had a halogen, a precursor or a large ligand, or was on Mo or a compound.", "A random 75 early fragments were searched again, about three times as hard and from another seed. In rev-vdW-DF2 that found a state over 0.1 eV lower (3% of a mean formation energy) in 6 of them, by at most 0.8 eV. The larger ones among them had had about 50 to 65 starts on PET-MAD, where later ones have 112."], "first_starts_that_became_something_else_on_PET-MAD": {"cyclo[C(CH2CH3)CHC(O)CHCH]* + H*": 30, "CH3CH2C(CHCH)CHCHO*": 3, "cyclo[C(CH2CH3)CHCCH(O)CH]* + H*": 3, "CH3CH2C(CHCH)CHCO* + H*": 2, "others": 7}, "formation_energy_eV": {"reaction": "7 CH4(g) + H2O(g) → cyclo[C(CH2CH3)CHCH(O)CHCH]* + 10.5 H2(g)", "rev-vdW-DF2": 4.75, "r²SCAN+rVV10": 5.35, "optB88-vdW": 4.79, "RPBE": 7.92, "range": "3.17 eV, 56% of their mean size (0.60 eV without RPBE)", "signs": "agree"}, "in_rev-vdW-DF2": {"bonded": "C to 1 Ru (×4); O to 2 Ru", "bonds_to_the_slab_Å": {"C8–Ru(s)": [2.29], "C9–Ru(s)": [2.24], "C11–Ru(s)": [2.14], "O15–Ru(s)": [2.08, 2.08], "C16–Ru(s)": [2.13]}, "own_bonds_Å": {"C1–C5": 1.52, "C5–C8": 1.51, "C8–C9": 1.44, "C9–C11": 1.49, "C11–C13": 1.53, "C13–O15": 1.45, "C8–C16": 1.49, "C13–C16": 1.53}, "bader_charge_e": -0.92, "bader_charges_e": {"C1": 0.02, "C5": 0.05, "C8": -0.11, "C9": -0.14, "C11": -0.14, "C13": 0.46, "O15": -0.98, "C16": -0.15}, "work_function_eV": {"clean": 5.2, "with_it": 4.22}, "d_band_centre_of_the_bonded_atoms_when_clean_eV": -1.38, "largest_move_of_a_slab_atom_Å": 0.11, "wavenumbers_cm-1": "46 100 131 142 170 229 230 306 338 378 409 447 500 545 578 605 687 727 779 823 852 924 934 936 958 967 1017 1034 1037 1095 1167 1193 1208 1227 1248 1252 1303 1353 1367 1408 1429 1434 2595 2812 2886 2899 2978 2996 3005 3014 3054", "poses_and_their_eV_above_it_on_the_structures_mesh": [["C to 1 Ru (×4); O to 2 Ru", 0.0], ["C to 1 Ru (×4); O to 2 Ru", 0.02], ["H to 1 Ru; C to 1 Ru (×4); O to 2 Ru", 0.08], ["C to 1 Ru (×4); O to 2 Ru", 0.1]], "structure_Å": "C1 0.00 0.00 3.22; H2 0.64 0.76 3.70; H3 -0.15 -0.82 3.94; H4 0.55 -0.40 2.35; C5 -1.33 0.61 2.80; H6 -1.86 1.01 3.68; H7 -1.14 1.54 2.19; C8 -2.30 -0.31 2.08; C9 -2.28 -1.74 2.08; H10 -1.53 -2.33 2.60; C11 -3.67 -2.25 1.85; H12 -3.92 -3.20 2.34; C13 -4.58 -1.06 2.18; H14 -4.82 -1.06 3.27; O15 -5.87 -1.08 1.53; C16 -3.70 0.14 1.83; H17 -3.98 1.09 2.31; Ru(s) -1.45 -1.11 0.10; Ru(s) -3.72 -2.47 -0.28; Ru(s) -6.36 -2.48 0.07; Ru(s) -6.36 0.32 0.07; Ru(s) -3.71 0.31 -0.29"}, "run_times": ["a search for a fragment's poses with the learned potential PET-MAD (73 atoms): 650 s on 16 vCPUs (AMD EPYC).", "relaxations with a learned potential, and not DFT (73 atoms): 27 s on one shared H100.", "rev-vdW-DF2 relaxation of a slab, 6 runs (56 to 73 atoms): 27 to 430 s each on 16 vCPUs (AMD EPYC, Intel Xeon).", "rev-vdW-DF2 single point on a slab, with a search for lower electronic states, 3 runs (56 to 73 atoms): 19 to 555 s each on 16 vCPUs (AMD EPYC, Intel Xeon).", "r²SCAN+rVV10 single point on a slab, with a search for lower electronic states, 2 runs (56 to 73 atoms): 107 to 143 s each on 16 vCPUs (AMD EPYC).", "optB88-vdW single point on a slab, with a search for lower electronic states, 2 runs (56 to 73 atoms): 45 to 68 s each on 16 vCPUs (AMD EPYC, Intel Xeon).", "RPBE single point on a slab, with a search for lower electronic states, 2 runs (56 to 73 atoms): 29 to 32 s each on 16 vCPUs (AMD EPYC).", "rev-vdW-DF2 force constants of an adsorbate by finite differences in the DFT code, 3 runs (73 atoms): 659 to 1,531 s each on 16 vCPUs (AMD EPYC, Intel Xeon)."]}